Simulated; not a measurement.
{"formula": "Sc7Ga3N2", "space_group": "Cmmm", "property": "relaxed structure and formation energy", "method": {"name": "r²SCAN", "program": "dft", "known_error": "On alloys and other crystals with few anions or none in our tests, it missed measured formation enthalpies by 0.05 eV per atom and volumes by 1.5% on average."}, "notes": ["A learned potential took the relaxation's first steps, and DFT finished it. No distortion of lower symmetry was looked for, except any that an order of spins or orbitals brings, so the crystal may be unstable against one.", "The hull is built from a list of measured and predicted phases of these elements, in the same method. Most of those were relaxed by a learned potential and then loosely by DFT, which in a few left the potential's cell as it was.", "In our tests the cohesive energies of 22 transition metals missed by 0.4 eV per atom on average, and a compound carries its elements' errors in proportion.", "The states at the Fermi level are averaged over about 0.1 eV.", "A label such as Sc1 counts that element's sites, in the structure's order.", "The formation energy is relative to hcp Sc (ferromagnetic in r²SCAN, unlike the real metal; the moments lower it by about 40 meV per atom), α-Ga and N₂ molecules.", "Our list of phases has no other structure of this formula, so none was compared."], "structure": {"cell": {"a": 4.383, "b": 21.988, "c": 4.283}, "sites": [["Sc", "2a", 0, 0, 0], ["Sc", "4i", 0, 0.2011, 0], ["Sc", "4i", 0, 0.3966, 0], ["Sc", "4j", 0, 0.0974, 0.5], ["Ga", "2c", 0.5, 0, 0.5], ["Ga", "4j", 0, 0.3065, 0.5], ["N", "4i", 0, 0.0996, 0]], "relaxed_in": "r²SCAN", "before_relaxation": {"source": "a guess, made by putting other elements into a known structure and scaling its cell", "space_group": "Cmmm", "cell": {"a": 4.455, "b": 21.775, "c": 4.422}, "sites": [["Sc", "2a", 0, 0, 0], ["Sc", "4i", 0, 0.2001, 0], ["Sc", "4i", 0, 0.3981, 0], ["Sc", "4j", 0, 0.0988, 0.5], ["Ga", "2c", 0.5, 0, 0.5], ["Ga", "4j", 0, 0.2989, 0.5], ["N", "4i", 0, 0.1031, 0]]}}, "values": {"formation_energy_eV_per_atom": -1.135, "energy_above_hull_meV_per_atom": 53, "cohesive_energy_eV_per_atom": 4.99, "band_gap_eV": 0.0, "states_at_fermi_level_per_eV_per_atom": 0.41, "unenhanced_sommerfeld_coefficient_mJ_per_K2_per_mol_of_atoms": 0.97, "density_g_per_cm3": 4.44, "volume_Å3_per_atom": 17.2, "magnetic_order": "none", "dimensions_of_bonding": 3, "is_polar": false, "nearest_neighbours_Å": {"Sc–N": 2.14, "Sc–Ga": 2.92}, "neighbours": {"Sc1, Sc3 and Sc4": "2 N at 2.14 to 2.19 Å (176 to 180° apart), 8 Sc at 3.03 to 3.16 Å and 4 Ga at 2.92 to 3.12 Å", "Sc2": "1 N at 2.23 Å, 6 Sc (4 at 3.07 and 2 at 3.13 Å) and 6 Ga (4 at 3.07 and 2 at 3.16 Å)", "Ga1": "12 Sc (8 at 3.06 and 4 at 3.12 Å) [cuboctahedron]", "Ga2": "10 Sc at 2.92 to 3.16 Å and 2 Ga at 3.31 Å", "N": "6 Sc (2 at 2.14, 3 at 2.19 and 1 at 2.23 Å) [NSc₆ octahedron]"}, "lowest_mixture_of_other_formulas": [{"formula": "Sc3GaN", "space_group": "Pm-3m", "share_of_atoms": 0.833, "formation_energy_eV_per_atom": -1.288, "structure_is_by_analogy": true}, {"formula": "ScGa", "space_group": "Cmcm", "share_of_atoms": 0.167, "formation_energy_eV_per_atom": -0.683, "structure_is_from": "the Materials Project"}], "energy_above_that_mixture_meV_per_atom": 53}, "notes_on_the_results": {"notes": ["No lower state came from starting with parallel or opposed spins."]}, "run_times": {"relaxation_and_ground_state": ["The learned potential PET-MAD, first guess at the structure, which DFT may not use (12 atoms): 13 s on 4 vCPUs (AMD EPYC).", "r²SCAN single point, 9 runs (12 atoms): from 18 s (168 k-points, light settings) to 2.8 min (168 k-points, spin-polarised, light settings) on 4 vCPUs, summing to 12 min.", "r²SCAN single point, 3 runs: from 18 s (12 atoms, 480 k-points) to 2.0 min (24 atoms, 80 k-points, spin-polarised, light settings) on 16 vCPUs (Intel Xeon), summing to 2.9 min.", "r²SCAN relaxation (12 atoms, 243 k-points, 7 steps): 47 s on 16 vCPUs (AMD EPYC).", "r²SCAN single point with band energies (12 atoms, 243 k-points, bands at 226 k-points): 17 s on 16 vCPUs (Intel Xeon).", "Together these used 1.9 vCPU-hours."]}}